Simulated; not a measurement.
{"formula": "EuTe", "space_group": "Fm-3m", "property": "a first look at the phonon spectrum and its stability", "method": {"name": "harmonic phonons in a learned potential, starting from the crystal as relaxed in r²SCAN+rVV10", "program": "the learned potential PET-OMat", "settings": {"potential": "PET-OMat"}, "run_in": "PET-OMat", "by_quantity": ["standard entropy: PET-OMat, harmonic, on a structure that the potential relaxed and DFT didn't, at 298 K", "heat capacity: PET-OMat, harmonic, at constant volume, on a structure that the potential relaxed and DFT didn't, at 298 K", "highest phonon at Γ without LO–TO splitting: PET-OMat, harmonic, on a structure that the potential relaxed and DFT didn't"], "in_general": "The potential, and not DFT, relaxes the crystal. Force constants come from moving each atom in a supercell. A potential has no electric fields or spins, so the LO–TO splitting is missing. In PET-MAD, 14 of 217 non-magnetic crystals known at room temperature have imaginary modes, and nine in ten of the stable ones' entropies lie within 8% of measured ones (CRC Handbook; Robie and Hemingway, 1995). The potential gives the forces, and no DFT is run. Our own scripts relax the crystal, and find the force constants and frequencies at the calculated wavevectors. phonopy interpolates, and the scripts sum over its modes.", "caveats": ["The ground state's runs didn't search the filling of the open d or f shell, so a state of lower energy, perhaps with a gap, may have been missed."]}, "notes": ["Dispersion: every mode's frequency in cm⁻¹ along three lines from Γ, in the reciprocal axes of the conventional cell, up to the wave that doubles the primitive cell. A point with * is interpolated."], "values": {"has_no_imaginary_phonon_by_a_learned_potential": true, "lowest_optical_phonon_at_Γ_(negative_if_imaginary)_by_a_learned_potential_in_cm⁻¹": 106, "highest_phonon_at_Γ_without_the_LO_shift_by_a_learned_potential_in_cm⁻¹": 106, "lowest_phonon_among_the_waves_that_double_the_cell_(negative_if_imaginary)_by_a_learned_potential_in_cm⁻¹": 45, "most_imaginary_phonon_(negative_or_0_if_there_is_none)_by_a_learned_potential_in_cm⁻¹": 0, "top_of_the_phonon_spectrum_by_a_learned_potential_in_cm⁻¹": 121, "mean_phonon_frequency_by_a_learned_potential_in_cm⁻¹": 84, "ratio_of_the_lowest_phonon_gap's_upper_edge_to_its_lower_(1_if_there_is_no_gap)_by_a_learned_potential": 1, "zero-point_energy_by_a_learned_potential_in_meV_per_atom": 15.7, "vibrational_entropy_at_298_K_by_a_learned_potential_in_J/(K·mol_of_atoms)": 49.0, "harmonic_heat_capacity_at_298_K_by_a_learned_potential_in_J/(K·mol_of_atoms)": 24.6}, "structure": {"cell": {"a": 6.507}, "sites": [["Eu", "4a", 0, 0, 0], ["Te", "4b", 0.5, 0.5, 0.5]], "relaxed_in": "r²SCAN+rVV10", "starting_structure": "a measured one from the Crystallography Open Database"}, "notes_on_the_results": {"notes": ["Harmonic phonons in the learned potential PET-OMat, which learned PBE, from moving each atom in a supercell at least 22 Å across. The potential itself relaxed the crystal, to 35.19 Å³ per atom, and every value here is for that structure, which DFT didn't relax. PET-OMat takes no spins as input, and learned mostly from parallel ones.", "Stability: no mode is imaginary at the wavevectors that were calculated, and the interpolation finds none between them, though it can miss a weak instability to a uniform strain.", "At Γ the optical modes are at 106 (×3) cm⁻¹. The whole spectrum's top is 121 cm⁻¹.", "On the zone's boundary, where a wave doubles the cell, the lowest mode at each point is 45 cm⁻¹ at X and 73 cm⁻¹ at L. The softest has 60% of its kinetic energy on Eu and 40% on Te, and moves the atoms mostly across the wavevector. Eu moves furthest.", "The spectrum has no gap wider than 6 cm⁻¹.", "The mean frequency is 84 cm⁻¹. By element it is 78 for Eu and 91 for Te. At 298 K the root-mean-square displacement along one axis is 0.112 Å for Eu and 0.105 Å for Te.", "The zero-point energy is 15.7 meV per atom, and the vibrational free energy, with it, is −73 meV per atom at 298 K, −257 at 600 K and −560 at 1000 K. At 298 K the entropy is 49.0 and the heat capacity at constant volume 24.6 J/(K·mol of atoms), which is 99% of 3R. These leave out anharmonicity, thermal expansion and any part of the electrons or spins.", "Along (ζ, 0, 0), ζ = 0: 0 (×3), 106 (×3); ζ = 1/4*: 19 (×2), 44, 107 (×2), 110; ζ = 1/2: 33 (×2), 79, 105, 108 (×2); ζ = 3/4*: 42 (×2), 75, 109 (×2), 109; ζ = 1: 45 (×2), 62, 109 (×2), 116.", "Along (ζ, ζ, 0), ζ = 0: as above; ζ = 1/4: 26, 42, 53, 102, 107, 116; ζ = 1/2: 46, 72, 91, 94, 107, 110; ζ = 3/4: 58, 59, 71, 102, 111, 114; ζ = 1: 45 (×2), 62, 109 (×2), 116.", "Along (ζ, ζ, ζ), ζ = 0: as above; ζ = 1/8*: 24 (×2), 31, 105 (×2), 113; ζ = 1/4*: 46 (×2), 61, 102 (×2), 121; ζ = 3/8*: 64 (×2), 88, 96 (×2), 119; ζ = 1/2: 73 (×2), 91 (×2), 109, 109."]}, "run_times": {"this_calculation": ["The learned potential PET-OMat, relaxation, and finite-displacement phonons in a supercell (256 atoms, 12 displacements): 13 s on 4 vCPUs (AMD EPYC).", "phonopy, phonon spectrum and thermal properties from given force constants (2 atoms): 1 s on 4 vCPUs (AMD EPYC).", "phonopy, phonon dispersion from given force constants (2 atoms): 1 s on 4 vCPUs (AMD EPYC).", "Together these used 60 vCPU-seconds."]}}